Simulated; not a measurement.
{"formula": "Fe2O2(TeO3)", "space_group": "P2_1/c", "property": "dielectric response", "method": {"name": "r²SCAN+U (U = 2.5 eV on Fe) finite displacements for the vibrations and the Born charges, by forces and Berry phases, and HSE06 perturbation theory for the electronic permittivity, at 0 K, in its magnetic order", "program": "dft", "known_error": "In our tests of this method on magnetic insulators in which HSE06 gave a value, most of them with a U, the electronic permittivity was typically 5% from the measured one (12 crystals, whose mean errors reached 10%), and the static one typically 7% (15, many measured at room temperature, whose mean errors reached 21%)."}, "notes": ["Perturbation theory here doesn't take r²SCAN with spin, so the electronic permittivity is HSE06's, on the same structure.", "The indices and the reflectance, at normal incidence, hold well below the gap and above the vibrations, and the polarisability is by Clausius and Mossotti's relation. A single permittivity is a mean over directions, and the single index and the reflectance follow from the mean electronic permittivity. The principal indices are listed lowest first, and the birefringence is their spread.", "Tensors have x along a and y in the plane of a and b, and a Born tensor is that of the atom at its site's listed position, with a row for each direction of the field. An element's sites are numbered in the structure's order.", "The listed frequencies are harmonic, at Γ and transverse, with each degenerate set given once. Stability away from Γ wasn't calculated.", "The values leave out spin–orbit coupling.", "The remaining notes are on the crystal's structure and ground state.", "In our tests on oxides, the gap in r²SCAN with a U missed measured ones by 0.5 eV on average, and was about as often too wide as too narrow.", "r²SCAN+U can choose the wrong magnetic order, or give one to a crystal that really has none."], "structure": {"cell": {"a": 7.699, "b": 4.955, "c": 10.878, "beta": 103.07}, "sites": [["Fe", "4e", 0.0322, 0.0634, 0.3675], ["Fe", "4e", 0.1838, 0.04, 0.0928], ["Te", "4e", 0.3582, 0.5513, 0.3359], ["O", "4e", 0.0519, 0.7505, 0.4847], ["O", "4e", 0.0945, 0.625, 0.7308], ["O", "4e", 0.2321, 0.1056, 0.6851], ["O", "4e", 0.2594, 0.2078, 0.9362], ["O", "4e", 0.4233, 0.6293, 0.6576]], "relaxed_in": "r²SCAN+U (U = 2.5 eV on Fe)", "starting_structure": "a calculated one from the Materials Project"}, "values": {"static_permittivity": 17.3, "electronic_permittivity": 4.99, "ionic_permittivity": 12.3, "refractive_index": 2.23, "principal_refractive_indices": [2.184, 2.237, 2.282], "birefringence": 0.098, "reflectance_below_the_gap": 0.146, "electronic_polarisability_Å3_per_formula_unit": 13.8, "static_permittivity_tensor": [[17.6, 0, -1.1], [0, 17.0, 0], [-1.1, 0, 17.2]], "electronic_permittivity_tensor": [[5.01, 0, -0.05], [0, 4.77, 0], [-0.05, 0, 5.19]], "born_charges_e": [{"site": "Fe1", "mean": 3.87, "tensor": [[3.4, 0.07, -0.28], [0.04, 4.33, 0.58], [-0.42, 0.18, 3.88]]}, {"site": "Fe2", "mean": 3.95, "tensor": [[3.86, 0.14, 0.26], [0.14, 3.73, -0.2], [0.09, 0.03, 4.27]]}, {"site": "Te", "mean": 4.16, "tensor": [[5.31, 0.15, -0.18], [0.04, 3.38, -0.67], [0.04, -1.18, 3.8]]}, {"site": "O1", "mean": -2.6, "tensor": [[-2.02, 0.1, -0.04], [0.09, -2.92, 0.24], [0.06, 0.59, -2.85]]}, {"site": "O2", "mean": -2.58, "tensor": [[-2.22, -0.17, 0.3], [-0.1, -2.75, 0.27], [0.49, 0.28, -2.77]]}, {"site": "O3", "mean": -2.16, "tensor": [[-1.92, 0.24, -0.71], [-0.06, -2.16, 0.65], [-0.6, 0.98, -2.4]]}, {"site": "O4", "mean": -2.31, "tensor": [[-2.48, 1.2, 0.66], [0.83, -2.05, 0.34], [0.84, -0.35, -2.39]]}, {"site": "O5", "mean": -2.34, "tensor": [[-3.92, 0.88, 0], [0.4, -1.57, -0.7], [-0.52, -0.3, -1.54]]}], "infrared_active_frequencies_cm-1": [96, 96, 120, 138, 143, 145, 169, 183, 188, 190, 207, 230, 230, 244, 254, 263, 272, 296, 296, 304, 309, 325, 328, 335, 342, 349, 360, 386, 396, 402, 411, 426, 446, 463, 479, 506, 573, 579, 597, 642, 649, 666, 719, 754, 754], "permittivity_that_each_adds": [0.51, 1.1, 0.0, 0.06, 0.07, 0.06, 0.09, 0.02, 0.59, 0.41, 0.05, 0.34, 0.0, 0.28, 0.68, 1.46, 0.0, 0.02, 0.61, 0.83, 0.73, 0.01, 0.27, 0.02, 0.19, 0.16, 0.1, 0.2, 0.67, 0.38, 0.43, 0.0, 0.18, 0.02, 0.85, 0.27, 0.13, 0.04, 0.0, 0.04, 0.16, 0.0, 0.13, 0.04, 0.03], "other_optical_frequencies_cm-1": [83, 83, 102, 104, 128, 137, 151, 165, 167, 178, 197, 197, 200, 214, 220, 235, 252, 267, 267, 294, 298, 305, 314, 321, 328, 344, 350, 366, 372, 381, 396, 396, 407, 419, 433, 440, 470, 499, 557, 563, 582, 623, 626, 644, 681, 734, 761, 773], "highest_polar_longitudinal_frequency_cm-1": 789}, "ground_state": {"method": "r²SCAN+U", "program": "dft", "energy_above_hull_meV_per_atom": 1, "magnetic_order": "antiferromagnetic"}, "notes_on_the_results": {"notes": ["Of the 12.3 that the ions add to the mean permittivity, 1.46 comes from the vibration at 263 cm⁻¹ (kinetic energy 55% O and 42% Fe) and 1.10 from that at 96 cm⁻¹ (68% Te, 18% O and 14% Fe). The lowest vibration that adds 0.1 or more is at 96 cm⁻¹ (57% Te, 29% Fe and 14% O), and adds 0.51. The polar vibrations' mean frequency, weighted by what each adds and taken over inverse squares, is 200 cm⁻¹.", "The lowest optical vibration's kinetic energy is 74% Te and 18% O, and the highest one's 91% O.", "The structure's symmetry forbids piezoelectricity.", "For comparison, the crystal was relaxed again and calculated wholly in PBEsol, with a U of 3.5 eV on Fe. Its volume there is 1.3% smaller. Its gap on the k-mesh is then 1.86 eV. That gives a mean electronic permittivity of 6.82 and a static one of 22.9, with the lowest vibration at 77 cm⁻¹. That relaxation, and any run in PBEsol with phonons or Berry phases, count in this record's times, but not in its values."]}, "run_times": {"this_property": ["r²SCAN+U finite-difference Γ-point phonons with their ground state (32 atoms, 36 k-points, spin-polarised): 72 min on 16 vCPUs (AMD EPYC).", "r²SCAN+U single point with Berry-phase polarisation, 49 runs (32 atoms, 72 k-points, spin-polarised): 5.3 to 7.9 min each on 16 vCPUs (AMD EPYC), summing to 5.1 h.", "HSE06 single point (32 atoms, 12 k-points, spin-polarised): 1.7 min on 16 vCPUs (AMD EPYC).", "HSE06 DFPT permittivity and Born charges with their ground state (32 atoms, 12 k-points, spin-polarised): 24 min on 32 vCPUs (AMD EPYC).", "PBEsol+U single point (32 atoms, 24 k-points, spin-polarised): 61 s on 4 vCPUs (AMD EPYC).", "PBEsol+U single point (32 atoms, 96 k-points, spin-polarised): 42 s on 16 vCPUs (AMD EPYC).", "PBEsol+U relaxation (32 atoms, 24 k-points, spin-polarised, 6 steps): 33 s on 16 vCPUs (AMD EPYC).", "PBEsol+U single point with band energies, 4 runs (32 atoms, 96 k-points, spin-polarised): from 60 s (bands at 10 k-points) to 99 s (bands at 80 k-points) on 16 vCPUs (AMD EPYC), summing to 5.2 min.", "PBEsol+U DFPT Γ-point phonons, permittivity and Born charges with their ground state (32 atoms, 36 k-points, 144-point k-mesh for the field's response in a reduced basis, spin-polarised): 1.9 h on 16 vCPUs (AMD EPYC).", "Together these used 146 vCPU-hours."]}}